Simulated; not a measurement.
{"subject": "Segregation of Ga to the coincidence interface of Cu(111) with O-terminated α-quartz SiO2(0001)", "series": ["Guests at the coincidence interface of Cu(111) with O-terminated α-quartz SiO2(0001), in which the guest changes", "Ga at the interfaces of Cu (fcc), in which the other material or the faces that meet changes"], "method": "Plane-wave PAW r²SCAN, at a cutoff of 540 eV, with no spin–orbit coupling, zero-point energy or entropy. The periodic cell has 138 sites and one guest for every 0.66 nm² of the interface, 8.8 Å from its images. Its size is fixed, and its second interface, whose atoms are held, is 14.3 Å away across the Cu. The learned potential PET-MAD proposed forms at the interface from 24 starts. r²SCAN relaxed 7 of those forms, mostly the likeliest to be lowest. The perfect crystal, in a cell of 108 sites, was searched likewise. The starts had the guest both on sites and in holes, and an atom that it replaces goes to the perfect crystal. A guest beside a vacancy wasn't tried, and a large one may lie lower there. Nor was it tried on the sites of the SiO2 or inside that, where it may lie lower. Relaxations ran to 0.015 eV/Å, looser than the program's default, on 6 k-points with a Gaussian smearing of 0.25 eV. Each energy is a single point on 36 k-points, at a smearing of 0.15 eV, with a search for lower electronic states, extrapolated to no smearing. In those the program solves a few k-points and interpolates to the rest, which isn't its default, and the search's trials take a coarser mesh. The other cells' meshes are about as dense. The other methods are such single points on r²SCAN's lowest structures, scaled to their own volume of Cu: PBEsol (510 eV, lengths × 0.9964) and RPBE (510 eV, lengths × 1.0269). Neighbours are an element's atoms up to 1.25 times as far as its nearest. A segregation energy is a form's energy less that of the guest's lowest form in the perfect crystal, so a negative one means that the interface binds it. Whether the guest would dissolve or precipitate isn't tested.", "known_errors": "In our tests on 6 cases at interfaces, twice the area moved the lowest segregation energy by 0.04 eV on average (8% of the mean size, and at most 0.11 eV), and the change in the work of separation by 0.07 eV on average (8% of the mean size, and at most 0.18 eV). Harder searches on other potentials found a form over 0.05 eV lower, in the bulk or at the interface, in none of 20 random cases, and on the faces in 4 of 20. None of those tests had a compound wire or SiO2. ", "lab_check": "Too few measurements could be compared to pass or fail our segregation energies at interfaces. Against the only one, a loosely measured enthalpy at Al's interface with Al₂O₃, r²SCAN bound the guest too weakly, by 57% of the measured size.", "clean_interface": {"method": "r²SCAN", "surface_cells_of_wire_and_partner": [4, 1], "angle_between_their_shortest_lattice_vectors_deg": 0.0, "wire_strain_percent": 0, "partner_principal_strains_percent": [2.8, 2.8], "wire_thickness_A": 14.3, "partner_thickness_A": 10.9, "wire_atoms_in_a_full_layer": 12, "wire_atoms_added_at_the_interface": 3, "wires_outer_layers": [{"atoms": 3, "spacing_from_the_partners_first_layer_A": 0.12}, {"atoms": 12, "spacing_from_the_partners_first_layer_A": 2.1}], "pairs_across_the_interface": {"Cu-O": {"shortest_A": 1.81, "within_2.38_A": {"pairs_per_nm2": 18.1, "mean_A": 1.93}}, "Cu-Si": {"shortest_A": 2.73, "within_2.92_A": {"pairs_per_nm2": 9.0, "mean_A": 2.76}}}, "work_of_separation_J_m2": 4.25, "parted_face": "The faces keep the interface's own arrangement or number of atoms, so they aren't both perfect.", "work_of_adhesion_against_a_perfect_face_J_m2": 3.77, "work_of_parting_one_layer_within_the_wire_J_m2": 3.17, "bonds_that_the_partners_bare_face_formed_A": {"O-O": [1.61, 1.61, 1.61]}, "found_by": "learned potentials' searches over translations and the number of the wire's atoms, with the lowest forms relaxed in r²SCAN. The orientation and termination were chosen, and the interface was kept sharp."}, "in_the_perfect_crystal": [{"form": "in place of Cu", "r²SCAN": {"site_without_the_guest": {"neighbours": "12 Cu at a mean 2.53 Å", "Voronoi_volume_A3": 11.4}, "guest_to_neighbours_A": {"Cu": [2.55, 2.55, 2.55, 2.55, 2.55, 2.55, 2.55, 2.55, 2.55, 2.55, 2.55, 2.55]}, "guest_Voronoi_volume_A3": 11.7, "largest_move_of_the_host_A": 0.02, "guest_Bader_charge_e": 0.27}}], "at_the_interface": [{"form": "in place of Cu, 0.7 Å from the plane, towards the SiO2 (the roomiest site)", "such_places_per_nm2": 4.52, "r²SCAN": {"site_without_the_guest": {"neighbours": "2 O at a mean 1.81 Å and 4 Cu at a mean 2.66 Å", "Voronoi_volume_A3": 13.3}, "guest_off_that_site_A": 0.41, "guest_to_neighbours_A": {"O": [1.79, 1.88], "Cu": [2.29, 2.47, 2.67]}, "guest_Voronoi_volume_A3": 13.1, "largest_move_of_the_host_A": 1.18, "guest_Bader_charge_e": 1.21, "segregation_energy_eV": -0.53}}, {"form": "in place of Cu, 1.1 Å from the plane", "such_places_per_nm2": 4.52, "r²SCAN": {"site_without_the_guest": {"neighbours": "1 O at a mean 2.03 Å and 10 Cu at a mean 2.58 Å", "Voronoi_volume_A3": 11.7}, "guest_to_neighbours_A": {"O": [1.99], "Cu": [2.51, 2.51, 2.52, 2.55, 2.56, 2.58, 2.65, 2.67, 2.77, 2.92]}, "guest_Voronoi_volume_A3": 12.2, "largest_move_of_the_host_A": 0.09, "guest_Bader_charge_e": 0.62, "segregation_energy_eV": -0.21}}, {"form": "in place of Cu, 1.1 Å from the plane", "such_places_per_nm2": 4.52, "r²SCAN": {"site_without_the_guest": {"neighbours": "1 O at a mean 2.05 Å and 10 Cu at a mean 2.59 Å", "Voronoi_volume_A3": 11.9}, "guest_to_neighbours_A": {"O": [2.01], "Cu": [2.51, 2.53, 2.53, 2.55, 2.56, 2.57, 2.71, 2.73, 2.82, 2.88]}, "guest_Voronoi_volume_A3": 12.4, "largest_move_of_the_host_A": 0.09, "guest_Bader_charge_e": 0.63, "segregation_energy_eV": -0.19}}, {"form": "interstitial, 0.4 Å from the plane, towards the SiO2", "such_places_per_nm2": 4.52, "r²SCAN": {"nearest_site_of_the_clean_cell_A": 1.39, "guest_to_neighbours_A": {"O": [1.84, 1.86], "Cu": [2.31, 2.4, 2.52, 2.74, 2.88]}, "guest_Voronoi_volume_A3": 13.0, "largest_move_of_the_host_A": 0.81, "guest_Bader_charge_e": 1.08, "segregation_energy_eV": -0.03}}, {"form": "in place of Cu, 1.4 Å from the plane", "such_places_per_nm2": 4.52, "r²SCAN": {"site_without_the_guest": {"neighbours": "10 Cu at a mean 2.50 Å and 4 O at a mean 3.39 Å", "Voronoi_volume_A3": 12.8}, "guest_to_neighbours_A": {"Cu": [2.46, 2.47, 2.47, 2.49, 2.51, 2.52, 2.54, 2.57, 2.58, 2.63], "O": [3.17, 3.21, 3.6, 3.61]}, "guest_Voronoi_volume_A3": 13.2, "largest_move_of_the_host_A": 0.06, "guest_Bader_charge_e": 0.25, "segregation_energy_eV": 0.02}}, {"form": "in place of Cu, 3.3 Å from the plane (the tightest site)", "such_places_per_nm2": 4.52, "r²SCAN": {"site_without_the_guest": {"neighbours": "12 Cu at a mean 2.52 Å", "Voronoi_volume_A3": 11.2}, "guest_to_neighbours_A": {"Cu": [2.45, 2.45, 2.5, 2.5, 2.53, 2.54, 2.54, 2.54, 2.55, 2.6, 2.6, 2.64]}, "guest_Voronoi_volume_A3": 11.5, "largest_move_of_the_host_A": 0.04, "guest_Bader_charge_e": 0.31, "segregation_energy_eV": 0.07}}], "lowest_form": {"segregation_energy_eV": {"r²SCAN": -0.53, "PBEsol": -0.48, "RPBE": -0.54}, "agreement": "The methods agree on the sign. In r²SCAN, PBEsol and RPBE the interface binds the guest. They span 0.06 eV, or 11% of the largest."}, "cohesion": {"method": "The cell is parted between its two materials by 13 Å of vacuum, with a dipole correction, and relaxed. The change in the work of separation is the guest's energy on the faces less that in its lowest form at the interface (Rice and Wang's measure), so a positive one strengthens it and a negative one embrittles it. This is ideal brittle parting, with no plasticity, and it matters only as far as the guest gathers there. r²SCAN relaxed 4 of the potential's forms on the faces. The two materials stay joined at the cell's second interface.", "lab_check": "This sort missed its lab check, of the sign of a guest's effect on adhesion. With the guest in the lowest form that counted on either face, r²SCAN (in some cases r²SCAN+rVV10) had the right sign in 12 of 13 cases where it lowers a measured adhesion, and in 6 of 11 where it raises one (3 of 11 before we found values on oxides' faces unsound, and stopped counting them). With the guest kept on the wire's face those were 9 of 13 and 9 of 11. Most of the measurements are loose, and a bare face can be far more reactive than a real one.", "doubts": ["The bare oxygen-rich face is far more reactive than a real one, and the lowest way of pairing its oxygens wasn't searched for.", "Some of these results are doubtful; see the notes after them."], "with_the_guest_on_the_face_of_the_wire": {"form": "in place of Cu, in the outermost plane of the face of Cu, which is only of adatoms", "r²SCAN": {"site_without_the_guest": {"neighbours": "5 Cu at a mean 2.42 Å"}, "guest_to_neighbours_A": {"Cu": [2.46, 2.46, 2.47, 2.47, 2.56]}, "largest_move_of_the_host_A": 0.05, "guest_Bader_charge_e": 0.21, "change_in_work_function_eV": 0.12, "segregation_energy_eV": -0.55}, "change_in_work_of_separation_eV_per_guest": {"r²SCAN": -0.02, "PBEsol": -0.09, "RPBE": 0.09}, "at_this_coverage": {"r²SCAN": {"J_m2": 0.0, "percent_of_the_clean_work": -0.1}}, "agreement": "The methods disagree on the sign. In PBEsol it lowers the work of this parting, which may not be the easiest. In RPBE it raises the work of this parting, which may not be the easiest. In r²SCAN the value is within 0.05 eV of zero. They span 0.18 eV, or 200% of the largest."}, "with_the_guest_on_the_face_of_the_other_material": "No value is given. That parting may be the easier one.", "notes_on_the_results": {"doubts": ["The clean Cu parts more easily within itself, so this isn't where the joint would break, and its own atoms may also gain by staying on the other face."]}}, "structure": {"about": "The lowest form at the interface, relaxed in r²SCAN, in Å, from the guest outwards. The interface is normal to z.", "cell": [[7.585, 4.379, 0.0], [-7.585, 4.379, 0.0], [0.928, 1.624, 25.148]], "atoms": "Ga 0.00 0.00 0.00; O -0.83 -0.72 1.41; O 1.70 0.68 0.42; Cu -0.33 1.04 -2.01; Cu 0.97 -1.20 -1.94; Cu -1.51 -1.15 -1.88; Si -0.65 -2.30 1.59; Cu 2.24 0.99 -1.68; Si 1.80 1.97 1.38; O -3.10 0.74 0.32; O 0.80 1.73 2.63; O -0.86 -3.14 0.21; O 0.86 -2.56 2.07; Cu -2.82 0.98 -1.68; O -1.69 2.30 1.96; O 1.38 3.27 0.48; Cu 1.00 3.20 -1.59; Cu -0.29 -3.35 -1.69; Si -0.69 2.00 3.20; Cu -1.55 3.17 -1.84; Si -3.17 2.00 1.35; Cu -0.26 -0.46 -3.98; Cu 3.52 -1.17 -1.58; O 3.94 -1.09 0.49; O -1.78 -2.86 2.62; O -1.20 0.73 4.04; Cu 1.04 1.76 -3.83; O 3.32 2.20 1.95; Cu 2.30 -0.44 -3.79; Cu -1.58 1.74 -3.89; Si 1.95 -2.57 3.26; Cu -4.06 -1.21 -1.90; O 1.92 -1.20 4.11; Cu -4.69 -0.13 0.23; Cu -2.79 -0.43 -3.85; Cu 0.97 -2.67 -3.86; Cu -1.51 -2.66 -3.85; O -4.18 1.63 2.58; Cu 4.75 1.03 -1.91; O -3.11 -1.13 4.09; O -0.60 3.32 4.13; Cu 5.34 0.06 0.24; Cu -0.24 3.91 -3.75; Si -2.24 -0.09 4.96; Cu 3.51 1.73 -3.86; O 3.80 0.66 4.01; Si 2.79 -0.14 4.98; Si 4.34 1.92 3.19; Cu -5.37 1.02 -1.86; Cu -4.05 1.76 -3.76; O 1.77 0.91 5.66; Cu 1.03 0.27 -5.91; Cu -1.54 0.26 -5.95; Cu 4.78 -0.47 -3.84; Cu -0.26 -1.95 -5.94; O -1.38 -0.87 6.08; Cu -0.26 2.45 -5.88; Cu 2.27 -1.93 -5.87; O -0.65 -3.36 5.62; O -3.26 0.95 5.64; Cu -5.34 -0.45 -3.85; Si 0.34 4.27 5.03; Cu 2.28 2.46 -5.91; Cu -2.78 -1.93 -5.90; Cu 3.54 0.26 -5.90; Cu -2.81 2.45 -5.92; O 1.06 3.43 6.19; Cu -4.06 0.27 -5.89; O 3.67 -0.90 6.09; Si -0.87 -2.24 6.76; Si 1.63 2.05 6.80; O -6.02 0.55 4.19; O 0.56 -1.99 7.47; Si -3.41 2.10 6.77; Cu -0.25 0.98 -7.96; O -1.96 2.35 7.44; O 0.56 1.55 7.90; Cu 1.01 -1.22 -7.95; Cu -1.52 -1.22 -7.98; Cu 2.28 0.98 -7.97; O 3.08 2.33 7.45; Cu 6.07 0.24 -5.88; Cu -2.80 0.97 -7.97; Cu -0.26 -3.42 -7.97; Cu -1.52 3.15 -7.95; Cu 3.52 -1.22 -7.97; Si -0.89 1.87 8.55; Cu -6.59 0.25 -5.90; Cu 2.26 -3.40 -7.95; Cu -4.04 -1.22 -7.96; Si 1.64 -2.51 8.55; Cu -2.78 -3.41 -7.95; O -4.50 1.62 7.85; O -1.37 0.55 9.35; Si 4.17 1.87 8.55; O 5.60 1.63 7.82; O 1.83 -1.34 9.69; Cu -0.24 -0.51 -10.00; O 3.69 0.55 9.35; O -0.70 3.04 9.69; Cu 1.01 1.68 -10.04; Cu -1.52 1.68 -10.02; Cu 2.26 -0.51 -10.02; O -3.22 -1.34 9.69; Cu -6.58 -1.22 -7.96; Cu -2.79 -0.51 -10.02; Cu 1.01 -2.69 -10.02; Cu -1.52 -2.70 -10.04; Cu 2.01 0.40 10.71; Cu 3.53 -2.70 -10.03; Cu -0.52 0.31 11.08; Cu 4.81 -0.51 -10.00; Cu -4.04 -2.69 -10.02; Cu -3.04 0.40 10.71; Cu -0.27 -4.89 -10.02; Cu 0.62 -1.85 11.15; Cu -5.30 -0.51 -10.00; O -6.42 0.55 9.35; Cu 0.69 2.49 11.06; Cu -1.84 -1.88 11.06; Cu -1.91 2.53 11.15; Cu 3.22 -1.88 11.06; Cu 3.15 2.53 11.15; Cu 4.54 0.31 11.08; Cu -1.51 0.19 -12.03; Cu 1.00 0.18 -12.11; Cu -0.23 -1.96 -12.08; Cu -0.26 2.40 -12.10; Cu -5.58 0.31 11.08; Cu 2.27 -1.98 -12.09; Cu 3.54 0.19 -12.03; Cu -2.79 -1.98 -12.10; Cu -4.06 0.18 -12.11; Cu 1.01 -4.19 -12.03; Cu 7.07 0.40 10.71; Cu -1.53 -4.20 -12.11; Cu 4.82 -1.97 -12.08; Cu -5.29 -1.96 -12.08"}, "run_times": ["relaxations with the learned potential PET-MAD, which propose the guest's sites, 3 runs (108 to 138 atoms): 125 to 603 s each on 16 vCPUs (AMD EPYC, Intel Xeon).", "r²SCAN relaxation, 15 runs (108 to 139 atoms): 102 to 1,014 s each on 8 vCPUs (AMD EPYC, Intel Xeon).", "r²SCAN single point, with a search for lower electronic states, in the DFT code, 2 runs (108 to 138 atoms): 44 s each on one H200.", "r²SCAN single point, with a search for lower electronic states, in the DFT code, 8 runs (108 to 139 atoms): 641 to 1,152 s each on 16 vCPUs (AMD EPYC, AMD EPYC 9755, Intel Xeon, Intel Xeon 6975P-C).", "PBEsol stresses of the perfect crystal, for its lattice, in the DFT code (1 atoms): 4 s on 16 vCPUs (AMD EPYC).", "PBEsol single point, with a search for lower electronic states, in the DFT code, 5 runs (108 to 138 atoms): 24 to 51 s each on one H100.", "PBEsol single point, with a search for lower electronic states, in the DFT code (108 atoms): 24 s on one H200.", "RPBE stresses of the perfect crystal, for its lattice, in the DFT code (1 atoms): 5 s on 16 vCPUs (AMD EPYC).", "RPBE single point, with a search for lower electronic states, in the DFT code, 3 runs (108 to 138 atoms): 25 to 43 s each on one H100.", "RPBE single point, with a search for lower electronic states, in the DFT code, 3 runs (108 to 138 atoms): 30 to 48 s each on one H200.", "r²SCAN relaxation (138 atoms): 218 s on 16 vCPUs (AMD EPYC).", "r²SCAN relaxation, 5 runs (138 to 139 atoms): 14 to 21 s each on one H100.", "r²SCAN single point, with a search for lower electronic states, in the DFT code, 2 runs (138 atoms): 75 to 84 s each on one H100."]}